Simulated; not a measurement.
{"formula": "CsNa2SbO4", "space_group": "I-42m", "property": "Bader charges", "method": {"name": "r²SCAN, with Bader's analysis of the density", "program": "our DFT code", "known_error": "In our tests on over 100 crystals, our DFT code's and VASP's mean charges of an element differed by 0.01 e in the median, and by about 0.3 e at most, in perchlorates, where our DFT code's match a calculation with all the electrons."}, "notes": ["A Bader charge is not an oxidation state: in a salt it's usually smaller, and in an alloy it also counts how the atoms share the space.", "Our own script averages the atoms' charges, and gives any maximum of the density on a bond between two like atoms of a non-metal or metalloid to those atoms.", "The values leave out spin–orbit coupling.", "The remaining notes are on the crystal's structure and ground state.", "The gap in r²SCAN is typically 20 to 30% too narrow, by our tests."], "values": {"mean_charges_e": {"Cs": 0.83, "Na": 0.88, "Sb": 2.75, "O": -1.34}, "mean_basin_volumes_Å3": {"Cs": 33.3, "Na": 9.7, "Sb": 13.6, "O": 19.8}}, "structure": {"cell": {"a": 6.032, "c": 7.985}, "sites": [["Cs", "2a", 0, 0, 0], ["Na", "4d", 0, 0.5, 0.25], ["Sb", "2b", 0, 0, 0.5], ["O", "8i", 0.1794, 0.1794, 0.3615]], "relaxed_in": "r²SCAN", "starting_structure": "a calculated one from the Alexandria database"}, "ground_state": {"method": "r²SCAN", "program": "our DFT code", "energy_above_hull_meV_per_atom": 75, "magnetic_order": "none"}, "run_times": {"this_property": ["Our DFT code, r²SCAN single point with Bader charges (8 atoms, 7×7×7 k-mesh): 25 s on 4 vCPUs (Intel Xeon)."]}}